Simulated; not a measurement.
{"formula": "Na2Ti2As2O", "space_group": "I4/mmm", "property": "relaxed structure and ground state", "method": {"name": "optB88-vdW", "program": "VASP 6.6.1", "in_general": "The crystal is relaxed with density functional theory in VASP, a plane-wave PAW code, using optB88-vdW, a nonlocal van der Waals functional, with spin. DFT starts from a learned potential's guess (PET-MAD or PET-OMat) where that lies near the starting structure, and from the starting structure too where the guess goes far. A few collinear magnetic orders are tried wherever a moment survives, and the relaxation keeps the starting symmetry unless such an order lowers it. All this is at 0 K, for perfectly ordered crystals, without zero-point energy, spin–orbit coupling or a Hubbard U. VASP gives the energies, forces and stresses, and our own optimiser moves the atoms and the cell, with the stress corrected for the finite cutoff."}, "structure": {"cell": {"a": 4.057, "c": 15.232}, "sites": [["Na", "4e", 0, 0, 0.1816], ["Ti", "4c", 0, 0.5, 0], ["As", "4e", 0, 0, 0.3812], ["O", "2a", 0, 0, 0]], "relaxed_in": "optB88-vdW", "starting_structure": "a calculated one from the Materials Project", "before_relaxation": {"space_group": "I4/mmm", "cell": {"a": 4.07, "c": 15.477}, "sites": [["Na", "4e", 0, 0, 0.182], ["Ti", "4c", 0, 0.5, 0], ["As", "4e", 0, 0, 0.3825], ["O", "2a", 0, 0, 0]]}}, "values": {"volume_Å3_per_atom": 17.91, "density_g_per_cm3": 4.07, "formation_energy_eV_per_atom": -1.367, "band_gap_eV": 0.0, "magnetic_order": "none"}, "notes_on_the_results": {"notes": ["Relaxed Na₂Ti₂As₂O: space group I4/mmm, 7 atoms in the primitive cell, 17.91 Å³ per atom, 4.07 g/cm³", "Neighbours: Na has 1 O at 2.77 Å and 5 As (4 at 3.02 and 1 at 3.04 Å) [NaOAs₅ octahedron, angles 72 to 108°]. Ti has 2 O at 2.03 Å (180° apart), 4 As at 2.72 Å and 4 Ti at 2.87 Å [TiO₂As₄ octahedron, angles 83 to 97°]. As has 4 Ti at 2.72 Å and 5 Na (4 at 3.02 and 1 at 3.04 Å). O has 4 Ti at 2.03 Å and 2 Na at 2.77 Å. The shortest Na–Ti distance is 3.43 Å and Na–Na 3.55 Å.", "Formation energy: −1.367 eV per atom, from bcc Na (space group Im-3m), hcp Ti (space group P6_3/mmc), grey As (space group R-3m) and O₂ molecules.", "Magnetism: no moments survive from a start with parallel spins. The first, coarse run had moments, which died in the relaxation.", "Band gap (optB88-vdW): none, so it is a metal. The density of states at the Fermi level, averaged over about 0.1 eV, is 0.55 per eV per atom."]}, "run_times": {"this_calculation": ["The learned potential PET-MAD, first guess at the structure, which DFT may not use (7 atoms): 23 s on 4 vCPUs (AMD EPYC).", "VASP, optB88-vdW single point, 2 runs (7 atoms): 43 s (75 k-points, spin-polarised, light settings) and 68 s (400 k-points) on 16 vCPUs (Intel Xeon).", "The learned potential PET-OMat, finite-difference Hessian to precondition DFT's relaxation, 2 runs (7 atoms): 9 s each on 4 vCPUs (AMD EPYC).", "VASP, optB88-vdW relaxation, 2 runs (7 atoms, 144 k-points, spin-polarised, 3 steps): 3.0 to 3.2 min each on 16 vCPUs (Intel Xeon).", "VASP, optB88-vdW single point with band energies (7 atoms, 400 k-points, bands at 111 k-points): 81 s on 16 vCPUs (AMD EPYC).", "Together these used 2.6 vCPU-hours."]}}